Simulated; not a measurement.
{"formula": "Mg4Ta2O9", "space_group": "P-3c1", "property": "barrier to an ion's migration", "of": {"ion": "Mg", "charge": 2, "mechanism": "vacancy", "path": "the easiest"}, "method": {"name": "HSE06 in a supercell, on paths from nudged elastic bands in the learned potential PET-MAD", "program": "The DFT code, with UPET 0.3.1 and ASE 3.30 for the paths", "known_error": "In our tests on 21 barriers of charged defects in insulators, nearly all of them vacancies, HSE06 missed the measured one by 0.16 eV on average and was too low in 17, where r²SCAN missed by 0.13 eV."}, "notes": ["The barrier is the least energy, above the lowest form of one isolated vacancy, at which the hops that were found join into an endless path. The energy to make the vacancy, its binding to other defects, and zero-point motion are left out.", "The supercell has 90 atoms and repeats every 8.9 Å, with the crystal's lattice held. The vacancy is made by removing Mg²⁺, against a uniform background charge, so no polaron goes with it. The lattice is r²SCAN's, and HSE06's own could give another barrier. The potential has no notion of charge, so its own energies may be those of another charge.", "The potential's own figures, the hops' lengths and the size corrections come from structures that the learned potential PET-MAD relaxed and DFT didn't. The potential was trained on r²SCAN, and has no notion of charge.", "Each energy has its own size correction, for the strain between the defect and its periodic copies, which the potential finds in a cell of 270 atoms. By a sum over point charges, the charge's interaction with its copies makes the barrier too high by about 1.8 eV divided by the static permittivity, which wasn't calculated.", "HSE06 samples the supercell's whole zone with one special k-point.", "An element's sites are numbered in the order in which the structure lists them.", "The search follows a limited number of forms and hops, and can miss a lower path.", "Fixed settings of the search for hops, unless a run says otherwise: BFGS relaxes the defect's forms to 0.015 eV/Å or for 150 steps, whichever comes first. Each hop is first relaxed halfway along, in up to 5 of the roomiest ways past the atoms in between. Only hops that may bear on a barrier, and a few more, get a band, by one of those ways. Another way gets one only if its middle lies below that band's top, so a lower way can be missed. A band starts with 5 to 9 images between its ends, and has springs of 1 eV/Å² and the improved tangent. FIRE moves it to 0.3 eV/Å or for 25 steps, and then, with its top image climbing and looser limits for the others, to 0.04 eV/Å or for 80 steps. A band that passes a resting place is split there. A top image that hasn't settled is then moved on its own, by BFGS. A hop is given up if its ends relax to other places, if over 0.12 eV/Å is left on its top image, or if an atom jumps over 2.2 Å between images. In a larger cell BFGS relaxes each form and saddle to 0.01 eV/Å or for 110 steps, with a saddle kept from moving along its unstable mode, or along its band if none is found. It counts as lost there if its fastest atom's distance to one of its 4 nearest neighbours changes by over 0.3 Å. Any band still running 120 minutes into the search is stopped, and so is any relaxation at 180 minutes.", "Fixed settings of the denser bands in PET-MAD: up to 12 hops that still have no saddle, and may decide the easiest path or the barrier that was asked for, get such bands from two starts, and keep the lower. Those have 7 to 35 images between their ends, whatever number the run has set, and springs of 5 eV/Å². FIRE moves them whole for up to 250 steps, and only then do their top images climb, by BFGS. They are given up 220 minutes into the search, and in this potential the search's other two limits on time are 180 minutes longer than usual.", "Fixed settings of DFT's correction of a hop: it takes up to 10 quasi-Newton steps, which start from the potential's force constants and move no atom over 0.2 Å. They end once the next is predicted to change the energy by under 0.02 eV, or 0.06 after the last that is allowed, and that change is added. A saddle whose first forces reach 0.15 eV/Å (rms) is also tested by a step off it, if any step is left. HSE06 takes its own such steps after the semilocal functional's, from that one's geometry and force constants wherever it has settled the cell.", "The values leave out spin–orbit coupling.", "The remaining notes are on the crystal's structure and ground state.", "In a wide-gap oxide of Ti, V, Nb, Ta, Mo or W, the gap in r²SCAN is typically 0 to 15% below the measured edge of absorption, by our tests."], "values": {"barrier_eV": 1.17, "path_crosses_the_crystal": "in the ab plane", "hops_calculated_in_DFT": [{"between": "the split form on Mg1/Mg2 and the split form on Mg1/Mg2", "atoms_move_in_step": false, "atoms_move_by_Å": [3.01, 1.88, 1.88], "saddle_above_the_lowest_form_eV": 1.17}, {"between": "Mg1 and Mg1", "length_Å": 3.01, "saddle_above_the_lowest_form_eV": 1.34}], "energy_above_the_lowest_form_eV": {"the split form on Mg1/Mg2": 0.0, "Mg2": 0.05, "Mg1": 0.19}, "neighbours_of_the_ion_that_moves_farthest": {"at_the_limiting_saddle": "2 O at 1.84 Å", "nearest_other_atom_there": "O at 2.22 Å", "nearest_O_there_had_they_not_moved": "1.47 Å", "nearest_O_when_it_is_on_its_lattice_site": "6 at 2.07 to 2.15 Å"}, "size_correction_in_the_barrier_eV": -0.12, "by_the_learned_potential_alone": {"barrier_eV": 1.23, "energies_along_the_limiting_hop_without_size_correction_eV": [0.01, 0.74, 0.89, 1.35, 0.92, 0.75, 0.0], "limiting_hop_bows_by_Å": 0.1}}, "structure": {"cell": {"a": 5.156, "c": 14.03}, "sites": [["Mg", "4d", "1/3", "2/3", 0.0162], ["Mg", "4d", "1/3", "2/3", 0.3094], ["Ta", "4c", 0, 0, 0.1426], ["O", "6f", 0.2885, 0, 0.25], ["O", "12g", 0.0287, 0.3467, 0.9153]], "relaxed_in": "r²SCAN", "starting_structure": "a measured one from the Crystallography Open Database"}, "ground_state": {"method": "r²SCAN", "program": "dft", "energy_above_hull_meV_per_atom": 0, "magnetic_order": "none"}, "notes_on_the_results": {"notes": ["As the potential relaxes it, without DFT, the vacancy is split, with one Mg between two empty sites, Mg1 and Mg2, that lie 4.11 Å apart (that Mg has 6 O at 2.08 to 2.13 Å and 3 Ta at 3.09 Å). It is 0.10 eV higher at Mg2 and 0.10 eV higher at Mg1.", "For comparison, r²SCAN by the DFT code puts the limiting saddle 1.23 eV above the same form of the vacancy, with the same correction for the cell's size, where HSE06 has 1.17. r²SCAN's forces were already small for the vacancy, which it left as the potential had relaxed it.", "On the vacancy as the potential had relaxed it, HSE06 found forces of 0.18 eV/Å (rms), and took 1 step, which moved atoms by up to 0.03 Å. On the saddle as r²SCAN had relaxed it, HSE06 found forces of 0.15 eV/Å (rms), and took 1 step, which moved atoms by up to 0.03 Å.", "Of 12 candidate hops, the potential has a finished band for 11. With no correction for the cell's size, it has the limiting hop's top at 1.35 eV. The lowest hops that this calculation left to the potential are one from the split form on Mg1/Mg2 to Mg1, of 1.88 Å along c, with its top at 0.69 eV; one from the split form on Mg1/Mg2 to Mg2, of 2.23 Å along c, at 0.89 eV; one from Mg2 to Mg1, of 2.90 Å along c, at 1.55 eV. Those with no finished band include one from Mg2 to Mg1, of 3.85 Å along ⟨2 −2 1⟩, whose roughly relaxed middle lies at 2.38 eV.", "HSE06's barrier was sought only for the easiest path. In the semilocal functional, the easiest path takes 1.23 eV, and joining hops into one network in all three directions takes 1.40 eV, by a calculation that rests partly on structures which only the potential relaxed.", "In the supercell the potential has 1.35 eV for the saddle that limits its own easiest path, and on the same structures, with no atom moved, a second potential, PET-OMat, has 1.34 eV."]}, "run_times": {"this_property": ["HSE06 single point, 13 runs: from 9 s (30 atoms, 9 k-points) to 45 s (89 atoms, 1 k-point, charged cell) on 16 vCPUs, summing to 7.8 min.", "r²SCAN single point, 9 runs: from 7 s (30 atoms, 9 k-points) to 25 s (89 atoms, 1 k-point, charged cell) on 4 vCPUs (AMD EPYC), summing to 2.8 min.", "The learned potential PET-MAD, relaxations and nudged elastic bands for a vacancy's hops, then single points of the smaller cell in PET-OMat (89 atoms, at least 11 paths, minima and saddles relaxed again with 269 atoms): 30 min on 16 vCPUs (AMD EPYC).", "The learned potential PET-MAD, finite-difference Hessian to precondition DFT's steps, 5 runs (89 atoms): 62 s to 2.1 min each on 4 vCPUs, summing to 8.7 min.", "Together these used 11 vCPU-hours."]}}